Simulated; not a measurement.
{"formula": "C2H8Ag2ClN5O3S2", "space_group": "P-1", "property": "band gap under pressure", "method": {"name": "r²SCAN+rVV10, from cells of slightly less and more volume with the shape and atoms relaxed, at 0 K", "program": "dft", "known_error": "In our tests of r²SCAN on nine mostly stiff crystals without moments, the gap's dE/d ln V was on average 1.0 eV from the measured one and its dE/dP 7 meV per GPa, though a soft crystal's error per GPa can be many times that."}, "notes": ["Its molecules, chains or layers are only weakly bound to one another, so the modulus, and any slope per GPa, is rough.", "The remaining notes are on the crystal's structure and ground state.", "r²SCAN+rVV10 puts Cu's and Ag's filled d levels too high, so such a compound's gap is typically 0.6 to 1.1 eV too narrow, and can close."], "caution": "Some of these results are doubtful; see the notes after them.", "structure": {"cell": {"a": 6.396, "b": 7.456, "c": 11.606, "alpha": 86.06, "beta": 84.53, "gamma": 78.13}, "sites": [["Ag", "2i", 0.0173, 0.1255, 0.3415], ["Ag", "2i", 0.4455, 0.8456, 0.432], ["C", "2i", 0.467, 0.5799, 0.6902], ["C", "2i", 0.4803, 0.0503, 0.1586], ["O", "2i", 0.0092, 0.6089, 0.1407], ["O", "2i", 0.0261, 0.7847, 0.9836], ["O", "2i", 0.3117, 0.602, 0.0383], ["N", "2i", 0.1138, 0.6652, 0.0547], ["N", "2i", 0.3121, 0.9899, 0.8278], ["N", "2i", 0.3238, 0.4284, 0.332], ["N", "2i", 0.3927, 0.5256, 0.7937], ["N", "2i", 0.4048, 0.1806, 0.0818], ["H", "2i", 0.2077, 0.9278, 0.8802], ["H", "2i", 0.2366, 0.5186, 0.8101], ["H", "2i", 0.2189, 0.4897, 0.2736], ["H", "2i", 0.2489, 0.2027, 0.0637], ["H", "2i", 0.2538, 0.0885, 0.7681], ["H", "2i", 0.2648, 0.393, 0.4126], ["H", "2i", 0.4964, 0.4757, 0.8551], ["H", "2i", 0.506, 0.2547, 0.0366], ["S", "2i", 0.2902, 0.6524, 0.5842], ["S", "2i", 0.3078, 0.9243, 0.2373], ["Cl", "2i", 0.1507, 0.183, 0.5691]], "relaxed_in": "r²SCAN+rVV10", "starting_structure": "a measured one from the Crystallography Open Database"}, "values": {"gap_slope_with_pressure_meV_per_GPa": null, "gap_slope_with_log_volume_eV": null, "least_direct_gap_slope_with_log_volume_eV": null, "hydrostatic_bulk_modulus_GPa": 17.6}, "ground_state": {"method": "r²SCAN+rVV10", "program": "dft", "energy_above_hull_meV_per_atom": 242, "band_gap_eV": 2.72, "magnetic_order": "none"}, "notes_on_the_results": {"notes": ["With 2% less and more volume (steps of 0.02 in ln V), and the shape and atoms relaxed, the pressure changes by +0.38 and −0.32 GPa, which is a bulk modulus of 17.6 GPa. Each 1% of volume changes a by 0.23%, b by 0.59% and c by 0.30%, and the angles too.", "The r²SCAN+rVV10 gap changes by −48 meV when squeezed and by +40 meV when stretched. Those make no single slope. The squeezed side alone gives a dE/d ln V of 2.40 eV and the stretched side 1.99, and neither counts as a result.", "The least direct gap changes by −31 meV when squeezed and by +40 meV when stretched. Those make no single slope. The squeezed side alone gives a dE/d ln V of 1.55 eV and the stretched side 2.01, and neither counts as a result."]}, "run_times": {"this_property": ["r²SCAN+rVV10 relaxation in a fixed cell, 11 runs (46 atoms, 80 k-points): from 54 s (1 step) to 3.5 min (9 steps) on 16 vCPUs (Intel Xeon), summing to 26 min.", "r²SCAN+rVV10 single point with band energies, 3 runs (46 atoms, 18 k-points): from 20 s (bands at 37 k-points) to 28 s (bands at 60 k-points) on 16 vCPUs (Intel Xeon), summing to 76 s.", "Together these used 7.2 vCPU-hours."]}}